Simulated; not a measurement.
{"formula": "RbVBr3", "space_group": "P6_3cm", "property": "electric field gradients and quadrupole couplings", "method": {"name": "r²SCAN+U+rVV10 (U = 1 eV on V)", "program": "dft", "known_error": "In our tests on 74 crystals, none a known magnet or with a U, 83 quadrupole couplings lay typically 10% from the measured ones, but small ones can be far off, and in four salts with nearly degenerate d orbitals Fe's Mössbauer splittings were mostly 1.6 to 3 times too large."}, "notes": ["The gradients are for atoms at rest. Vzz is the tensor's principal value of largest size. A coupling is the size of eQVzz/h, for the isotope's tabulated quadrupole moment Q (Stone, IAEA, INDC(NDS)-0833, 2021). A site's number counts its element's sites in the structure's order.", "The gradients are those of the magnetic state, whose order, uneven filling of the orbitals or slight distortion can give a site a gradient or an asymmetry that the structure's symmetry forbids. Where it makes a site's atoms differ, the largest is given. An NQR line leaves out the hyperfine field of that order, which would split it.", "The remaining notes are on the crystal's structure and ground state.", "In our tests on five chlorides and bromides, the gap in r²SCAN with a U was up to 1.5 eV too narrow.", "r²SCAN+U+rVV10 can choose the wrong magnetic order, or give one to a crystal that really has none."], "values": {"sites": {"Rb": {"Vzz_1e21_V_per_m2": 1.55, "asymmetry": 0.12, "isotope": "87Rb", "quadrupole_coupling_size_MHz": 5.02, "highest_NQR_line_MHz": 2.51}, "V1": {"Vzz_1e21_V_per_m2": -0.26, "asymmetry": 0.0, "isotope": "51V", "quadrupole_coupling_size_MHz": 0.329, "highest_NQR_line_MHz": 0.07}, "V2": {"Vzz_1e21_V_per_m2": -0.26, "asymmetry": 0.0, "isotope": "51V", "quadrupole_coupling_size_MHz": 0.332, "highest_NQR_line_MHz": 0.071}, "Br1": {"Vzz_1e21_V_per_m2": -12.3, "asymmetry": 0.56, "Vzz_axis": "at right angles to c", "isotope": "79Br", "quadrupole_coupling_size_MHz": 91.5, "highest_NQR_line_MHz": 48.1}, "Br2": {"Vzz_1e21_V_per_m2": -12.4, "asymmetry": 0.53, "Vzz_axis": "at right angles to c", "isotope": "79Br", "quadrupole_coupling_size_MHz": 92.3, "highest_NQR_line_MHz": 48.2}}}, "structure": {"cell": {"a": 12.774, "c": 6.287}, "sites": [["Rb", "6c", 0.3342, 0, 0], ["V", "2a", 0, 0, 0.2056], ["V", "4b", "1/3", "2/3", 0.2742], ["Br", "6c", 0.1656, 0, 0.455], ["Br", "12d", 0.1679, 0.5008, 0.5245]], "relaxed_in": "r²SCAN+U+rVV10 (U = 1 eV on V)", "starting_structure": "a measured one from the Crystallography Open Database"}, "ground_state": {"method": "r²SCAN+U+rVV10", "program": "dft", "energy_above_hull_meV_per_atom": 0, "magnetic_order": "antiferromagnetic"}, "notes_on_the_results": {"notes": ["By Löwdin's projections, Br1's p orbital along the axis of Vzz holds 1.94 electrons, and the two across it 1.82 each on average; Br2's p orbital along the axis of Vzz holds 1.94 electrons, and the two across it 1.82 each on average. These counts move charge from anions to cations, so they compare only between sites with like neighbours, and to about 0.03 electron. In our tests an imbalance of under 0.2 electron followed the gradient poorly."]}, "run_times": {"this_property": ["r²SCAN+U+rVV10 single point with electric field gradients (30 atoms, 54 k-points, spin-polarised): 98 s on 16 vCPUs (AMD EPYC).", "r²SCAN+U+rVV10 single point (30 atoms, 54 k-points, spin-polarised): 1.8 min on 16 vCPUs (AMD EPYC).", "Together these used 55 vCPU-minutes."]}}